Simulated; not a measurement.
{"formula": "Ti6Rh7Al16", "space_group": "Fm-3m", "property": "surface energy and work function", "of": {"face": "(1 0 0)", "termination": "half a plane of Rh, with Ti at 0.86 Å beneath it as cut"}, "method": {"name": "r²SCAN on a slab", "program": "dft", "known_error": "In our r²SCAN tests on four faces of Fe and Ni, work functions were 0.25 to 1.0 eV too low, and Fe's mean surface energy matched measurement; other magnets' are untested."}, "notes": ["The slab was started in the crystal's magnetic order, and no other was tried at the face.", "The surface stress is rough: in our test on one face of a metal, it went from 0.8 to 1.9 N/m with the mesh and the thickness.", "The cut leaves half of one plane on each side, and a face that ends in a whole plane can have very different values.", "The cut breaks 22.1 Al–Al (2.74 to 3.10 Å), 22.1 Rh–Al (2.46 to 2.64 Å), 11.0 Ti–Al (3.17 Å) and 11.0 Ti–Rh (3.13 Å) bonds per nm², for the two new faces together.", "The slab is bare and stoichiometric. A learned potential (PET-OMat) chose its cut and starting positions, from which r²SCAN relaxed it. A reconstruction may have been missed, and no other thickness was tried."], "caution": "Some of these results are doubtful; see the notes after them.", "values": {"surface_energy_J_per_m2": 1.97, "work_function_eV": 4.15, "tensile_surface_stress_averaged_over_directions_N_per_m": -1.0, "outer_atoms_move_out_from_slab_middle_A": {"Rh": -0.61}}, "structure": {"cell": {"a": 12.044}, "sites": [["Ti", "24e", 0.321, 0, 0], ["Rh", "4a", 0, 0, 0], ["Rh", "24d", 0, 0.25, 0.25], ["Al", "32f", 0.1199, 0.1199, 0.1199], ["Al", "32f", 0.341, 0.341, 0.341]], "relaxed_in": "r²SCAN", "starting_structure": "a calculated one from the Materials Project", "slab": {"atoms": 58, "thickness_A": 12.0, "surface_cell": {"a": 8.52, "b": 8.52, "gamma": 90.0}}}, "ground_state": {"method": "r²SCAN", "program": "dft", "energy_above_hull_meV_per_atom": 19, "magnetic_order": "ferromagnetic", "kind_of_order_is_decided_in_this_method": false}, "notes_on_the_results": {"notes": ["Relaxing forms new Ti–Rh bonds of 2.40 Å in place of severed ones.", "It moves Ti atoms by up to 1.5 Å, so the values are of a face that has rearranged, and may no longer end as it was cut.", "Another cut of this face gives 2.07 J/m², as the mean of its two sides.", "The remaining notes are on the crystal's structure and ground state.", "The magnetic order is undecided, since the lowest states are too close to rank with confidence. DFT often gives a metal weak moments that the real one lacks, so this one's may not be real."]}, "run_times": {"this_property": ["The learned potential PET-OMat, first guess at the structure, which DFT may not use (29 atoms): 9 s on 4 vCPUs (Intel Xeon).", "The learned potential PET-OMat, screening and relaxations of candidate slabs, 4 runs: from 55 s (at most 96 atoms, 1 face) to 3.9 min (at most 169 atoms, 3 faces) on 16 vCPUs (AMD EPYC), summing to 9.8 min.", "r²SCAN relaxation in a fixed cell (58 atoms, 25 k-points, spin-polarised, cell with vacuum, 5 steps): 8 s on one H100 GPU.", "r²SCAN relaxation in a fixed cell, 4 runs (spin-polarised, cell with vacuum): from 2.2 min (58 atoms, 25 k-points, 7 steps) to 9.1 min (87 atoms, 15 k-points, 6 steps) on 16 vCPUs (Intel Xeon), summing to 24 min.", "r²SCAN single point, 3 runs (spin-polarised): from 7 s (29 atoms, 490 k-points) to 13 s (29 atoms, 560 k-points) on one H100 GPU, summing to 27 s.", "r²SCAN single point, 4 runs (spin-polarised): from 5.2 min (58 atoms, 49 k-points, cell with vacuum) to 34 min (29 atoms, 539 k-points) on 4 vCPUs, summing to 60 min.", "r²SCAN single point, 4 runs (spin-polarised): from 2.4 min (58 atoms, 49 k-points, cell with vacuum) to 8.7 min (87 atoms, 35 k-points, cell with vacuum) on 16 vCPUs, summing to 20 min.", "Together these used 18 vCPU-hours and 36 s of an H100.", "These runs were for 5 cuts of its faces together."]}}